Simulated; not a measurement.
{"material": "amorphous SiO₂/largely crystalline HfO₂ with an oxide layer of 50% Ho and 50% Lu", "family": "dipole layers between amorphous silica and largely crystalline hafnia", "design": {"dopant": "Lu", "codopant": "Ho", "share": 50}, "added_cations_1e14_per_cm2": {"Ho": 3.63, "Lu": 3.63}, "method": "Learned potentials made this structure. NEP89 quenched the two films, and PET-MAD relaxed them, and then, with every mass set to 25 u, melted the middle of the stack at 5000 K, held it at 3200 K for 4.5 ps, cooled it to 1400 K in 9 ps and then to 100 K, and relaxed it. r²SCAN in our DFT code at 500 eV (PAW, Γ point, dipole correction) then relaxed it for up to 12 steps, towards 0.12 eV/Å. Atoms tagged 0 stayed where the potentials put them, and those tagged 2 moved as one body. The undoped stacks' and crystalline oxides' values were calculated beforehand in our DFT code, with the same PAW files. A threshold shift is the vacuum step of a blank, which is the same stack with a layer of HfO₂, less this stack's. The learned potential is poor for open 4f shells, so it melted Y in place of Ho, and only the DFT relaxation tells the two apart. There Ho is trivalent, with its 4f electrons held in the core, so their levels are left out of the gap.", "check_against_measurements": "This method missed its check: for six elements, differences between mean shifts were 0.32 V off, where 0.25 was allowed and predicting no change gives 0.44. That supports a large change's direction, and not its size. The other quantities are unchecked. No measured shift was compared for Ho. No measured shift was compared for Lu.", "limits": "There is no silicon channel, gate metal or fixed charge, and the layer was put at the interface by hand. The potentials have no explicit long-range electrostatics. PET-MAD's energies favour large dipoles more than r²SCAN's do, so it probably exaggerates differences between layers. The slab's free faces can set its gap. The melt's height is fixed by an assumed volume for each oxide, which the added thickness mostly repeats.", "note": "This is one small glass. Its step scatters from glass to glass by 0.6 to 1.2 V, depending on the layer, so only the mean of many is a prediction. A state's shares are as our DFT code divides it among the atoms, and another division would give other shares.", "caution": "Some of these results are doubtful; see the notes after them.", "zero_of_the_shifts": "The blank only adds HfO₂ to HfO₂, which should shift nothing, yet its vacuum step lies 0.26 ± 0.05 V from that of the stack with no layer, for an unknown cause. So the zero of these shifts is unsure by about that much, and those from the blank were mostly more negative than the measured ones. This layer's mean shift is negative from the blank and positive from the stack with no layer, so the calculation doesn't show which way it moves a threshold.", "threshold_shift_of_all_cells_V": {"mean": -0.219, "standard_error": 0.072, "cells": 128, "mean_from_the_stack_with_no_layer": 0.046}, "r2SCAN": {"vacuum_step_hafnia_less_silica_eV": -1.502, "slab_gap_eV": 4.307, "highest_filled_state_shares": {"O": 0.93, "Si": 0.02, "Hf": 0.0, "Lu": 0.04, "Ho": 0.01}, "lowest_empty_state_shares": {"O": 0.4, "Si": 0.0, "Hf": 0.6, "Lu": 0.0, "Ho": 0.0}, "threshold_shift_V": 0.4, "largest_force_left_eV_per_angstrom": 0.065, "dopants": {"Ho": {"effective_coordination_number": 4.44, "oxygen_bond_angstrom": 2.189, "share_of_its_oxygens_on_Si": 0.94, "share_of_its_oxygens_on_Hf": 0.06}, "Lu": {"effective_coordination_number": 5.5, "oxygen_bond_angstrom": 2.219, "share_of_its_oxygens_on_Si": 0.52, "share_of_its_oxygens_on_Hf": 0.57}}, "Si_O_Si_bridges": 38, "oxygens_on_one_Si": 20, "O_O_bonds": 0}, "structure_from_the_learned_potentials": {"cell_angstrom": [10.5, 10.5, 29.0], "elements": "O Si O Si O O Si Si O Si O Si O O O O Si O O O O Si Si O O O Si O O O O O Si O O O O Si O O O O Si O O Si Si Si O O O Si O O Si O O O O O O Si Si O O O O O Si Si Si Si O O O O O Hf O Hf O Hf O O O O Hf O O O Hf O O O Hf Hf O O O O O Hf O O O Hf O O O O O Hf Hf Hf Hf Hf Hf O O Hf O O O O Hf Hf O Hf O O Hf O Hf O O O O Hf Hf Hf O O O O O O O Lu Ho O O Ho Lu O Ho Lu O O Ho O O Lu O O", "tags": "11000111100000111010100001100110101010001001010000001100100111111111110012121112111122121221121111122122122212211212212221221212222211112212121111111111111111111111", "positions_angstrom": [[5.735, 1.469, 11.593], [0.518, 0.77, 10.709], [5.775, 4.204, 5.473], [0.482, 7.724, 6.116], [7.397, 4.171, 7.483], [2.749, 3.658, 9.915], [5.847, 0.936, 10.072], [6.347, 9.068, 14.033], [6.557, 5.261, 10.414], [7.151, 4.893, 6.036], [1.87, 5.605, 8.352], [2.647, 4.184, 8.362], [4.549, 8.046, 6.374], [10.038, 4.964, 7.348], [6.68, 2.328, 9.52], [5.456, 7.658, 10.695], [6.335, 6.679, 9.77], [0.224, 9.252, 5.572], [7.689, 7.618, 9.556], [6.677, 8.81, 7.487], [0.054, 10.207, 11.792], [1.114, 0.074, 6.025], [10.056, 5.0, 5.717], [2.691, 8.866, 8.278], [0.391, 0.531, 7.393], [10.491, 6.782, 12.393], [2.095, 3.296, 11.355], [0.072, 7.45, 7.692], [1.223, 1.496, 5.244], [10.318, 5.8, 9.907], [1.049, 2.185, 15.841], [8.544, 4.627, 5.212], [3.1, 9.92, 9.531], [0.797, 4.043, 5.236], [3.073, 2.812, 12.541], [3.434, 2.932, 5.528], [6.864, 10.203, 9.787], [5.918, 7.465, 7.005], [4.088, 4.281, 7.627], [10.306, 6.548, 5.234], [6.06, 7.828, 14.991], [8.363, 1.619, 7.578], [0.286, 5.98, 8.372], [1.31, 4.677, 11.973], [2.669, 10.062, 6.078], [4.414, 8.22, 11.763], [9.507, 0.617, 8.2], [7.537, 9.067, 8.833], [5.611, 6.534, 8.298], [2.092, 7.518, 6.064], [8.942, 9.605, 8.305], [4.738, 3.371, 6.43], [0.885, 2.236, 11.323], [9.809, 1.155, 9.685], [7.131, 2.637, 7.968], [1.788, 3.089, 7.49], [9.089, 4.441, 11.862], [5.706, 2.26, 7.201], [6.842, 6.506, 6.068], [5.754, 4.74, 16.201], [4.418, 0.442, 9.384], [1.746, 9.719, 14.907], [5.13, 4.145, 14.784], [3.684, 7.068, 12.536], [5.008, 2.492, 15.044], [5.156, 9.251, 12.829], [6.113, 0.036, 14.77], [1.806, 0.329, 9.811], [10.435, 1.088, 16.152], [10.278, 5.426, 11.504], [1.808, 2.898, 5.852], [3.081, 8.616, 6.712], [2.336, 9.577, 16.361], [1.989, 8.987, 23.784], [8.893, 2.72, 19.844], [5.489, 8.985, 23.78], [5.52, 7.992, 20.029], [0.285, 6.928, 19.678], [9.051, 5.433, 20.025], [3.74, 2.587, 23.346], [1.973, 2.694, 19.961], [3.743, 1.629, 19.636], [2.635, 0.108, 13.932], [5.505, 2.716, 19.758], [3.742, 4.057, 21.955], [7.242, 4.056, 21.964], [5.387, 4.255, 18.318], [1.998, 6.544, 23.728], [7.127, 5.529, 18.248], [0.239, 4.06, 21.967], [7.239, 2.583, 23.35], [9.025, 7.884, 16.004], [5.569, 0.185, 20.145], [8.989, 6.543, 23.735], [3.757, 6.828, 19.683], [0.146, 1.578, 19.601], [2.012, 7.972, 19.891], [8.997, 7.948, 19.655], [1.986, 5.43, 20.162], [1.993, 3.736, 23.776], [7.243, 1.33, 21.764], [5.449, 9.406, 18.554], [3.748, 6.585, 21.77], [0.232, 1.334, 21.769], [7.217, 2.976, 17.898], [5.492, 5.174, 22.252], [0.237, 9.305, 21.97], [7.242, 6.583, 21.773], [3.668, 5.479, 18.186], [3.738, 9.305, 21.963], [8.987, 3.734, 23.784], [8.922, 4.223, 18.347], [2.013, 4.154, 18.58], [3.741, 7.836, 23.356], [2.148, 9.4, 18.313], [0.239, 7.838, 23.363], [8.989, 5.175, 22.26], [1.843, 0.189, 19.956], [5.491, 1.291, 23.716], [7.24, 7.835, 23.36], [3.738, 1.33, 21.764], [8.987, 0.198, 19.938], [7.242, 9.302, 21.965], [5.491, 6.541, 23.729], [0.001, 6.577, 16.331], [0.238, 2.587, 23.354], [6.971, 0.288, 17.909], [5.49, 10.419, 22.247], [0.242, 6.586, 21.778], [8.987, 8.986, 23.788], [1.988, 10.422, 22.252], [5.487, 3.733, 23.776], [7.234, 6.891, 19.704], [1.033, 5.413, 15.052], [3.63, 4.748, 14.551], [0.513, 5.646, 18.096], [1.988, 1.295, 23.72], [8.988, 10.423, 22.253], [7.242, 1.56, 19.597], [1.992, 5.176, 22.254], [3.834, 8.216, 18.157], [8.986, 1.292, 23.727], [3.858, 0.228, 18.232], [5.438, 5.428, 20.092], [3.356, 9.115, 10.908], [3.662, 3.014, 18.054], [6.178, 4.264, 13.553], [7.181, 6.612, 16.256], [9.824, 8.847, 13.222], [0.134, 0.441, 17.716], [1.279, 8.218, 14.376], [7.049, 3.719, 11.67], [6.831, 1.555, 16.133], [9.011, 5.257, 16.507], [4.494, 1.009, 13.392], [8.956, 9.296, 17.973], [0.205, 3.155, 18.212], [7.003, 8.127, 17.933], [1.933, 3.445, 14.449], [7.766, 9.008, 13.3], [0.191, 10.353, 15.046], [1.993, 6.458, 13.417], [0.419, 8.17, 17.885], [8.884, 1.455, 15.976]]}, "structure_after_r2SCAN": {"cell_angstrom": [10.5, 10.5, 29.0], "elements": "O Si O Si O O Si Si O Si O Si O O O O Si O O O O Si Si O O O Si O O O O O Si O O O O Si O O O O Si O O Si Si Si O O O Si O O Si O O O O O O Si Si O O O O O Si Si Si Si O O O O O Hf O Hf O Hf O O O O Hf O O O Hf O O O Hf Hf O O O O O Hf O O O Hf O O O O O Hf Hf Hf Hf Hf Hf O O Hf O O O O Hf Hf O Hf O O Hf O Hf O O O O Hf Hf Hf O O O O O O O Lu Ho O O Ho Lu O Ho Lu O O Ho O O Lu O O", "tags": "11000111100000111010100001100110101010001001010000001100100111111111110012121112111122121221121111122122122212211212212221221212222211112212121111111111111111111111", "positions_angstrom": [[5.713, 1.455, 11.574], [0.48, 0.701, 10.709], [5.775, 4.204, 5.473], [0.482, 7.724, 6.116], [7.397, 4.171, 7.483], [2.722, 3.601, 9.884], [5.835, 0.916, 10.062], [6.238, 9.03, 13.848], [6.596, 5.253, 10.382], [7.151, 4.893, 6.036], [1.87, 5.605, 8.352], [2.647, 4.184, 8.362], [4.549, 8.046, 6.374], [10.038, 4.964, 7.348], [6.664, 2.317, 9.51], [5.432, 7.649, 10.632], [6.349, 6.673, 9.753], [0.224, 9.252, 5.572], [7.696, 7.617, 9.551], [6.677, 8.81, 7.487], [-0.013, 10.08, 11.712], [1.114, 0.074, 6.025], [10.056, 5.0, 5.717], [2.691, 8.866, 8.278], [0.391, 0.531, 7.393], [10.41, 6.68, 12.358], [2.056, 3.21, 11.296], [0.072, 7.45, 7.692], [1.223, 1.496, 5.244], [10.286, 5.739, 9.885], [0.956, 2.067, 15.633], [8.544, 4.627, 5.212], [3.068, 9.91, 9.52], [0.797, 4.043, 5.236], [3.062, 2.722, 12.445], [3.434, 2.932, 5.528], [6.864, 10.202, 9.782], [5.918, 7.465, 7.005], [4.088, 4.281, 7.627], [10.306, 6.548, 5.234], [5.917, 7.771, 14.767], [8.363, 1.619, 7.578], [0.286, 5.98, 8.372], [1.253, 4.578, 11.924], [2.669, 10.062, 6.078], [4.336, 8.152, 11.668], [9.507, 0.617, 8.2], [7.537, 9.067, 8.833], [5.611, 6.534, 8.298], [2.092, 7.518, 6.064], [8.942, 9.605, 8.305], [4.738, 3.371, 6.43], [0.841, 2.15, 11.384], [9.802, 1.16, 9.68], [7.131, 2.637, 7.968], [1.788, 3.089, 7.49], [9.043, 4.335, 11.821], [5.706, 2.26, 7.201], [6.842, 6.506, 6.068], [5.539, 4.694, 15.98], [4.4, 0.414, 9.401], [1.605, 9.66, 14.672], [4.949, 4.083, 14.565], [3.662, 6.96, 12.429], [4.894, 2.437, 14.829], [5.034, 9.237, 12.688], [5.976, -0.03, 14.608], [1.792, 0.341, 9.808], [10.277, 1.015, 15.88], [10.219, 5.336, 11.468], [1.808, 2.898, 5.852], [3.081, 8.616, 6.712], [2.17, 9.615, 16.138], [1.779, 8.841, 23.482], [8.682, 2.593, 19.569], [5.279, 8.839, 23.478], [5.32, 7.863, 19.724], [0.097, 6.794, 19.393], [8.855, 5.301, 19.745], [3.53, 2.441, 23.044], [1.765, 2.563, 19.661], [3.543, 1.513, 19.346], [2.493, 0.011, 13.67], [5.308, 2.584, 19.477], [3.532, 3.911, 21.653], [7.031, 3.91, 21.662], [5.178, 4.136, 18.051], [1.788, 6.398, 23.427], [6.939, 5.4, 17.984], [0.029, 3.914, 21.666], [7.028, 2.437, 23.049], [8.868, 7.77, 15.646], [5.396, 0.039, 19.849], [8.778, 6.397, 23.434], [3.553, 6.696, 19.382], [-0.068, 1.457, 19.316], [1.818, 7.837, 19.616], [8.808, 7.81, 19.357], [1.776, 5.288, 19.864], [1.783, 3.59, 23.474], [7.033, 1.185, 21.463], [5.263, 9.272, 18.253], [3.537, 6.439, 21.468], [0.022, 1.188, 21.468], [7.017, 2.865, 17.629], [5.282, 5.028, 21.95], [0.027, 9.159, 21.668], [7.032, 6.437, 21.472], [3.453, 5.352, 17.895], [3.528, 9.159, 21.662], [8.777, 3.588, 23.482], [8.712, 4.097, 18.073], [1.799, 4.012, 18.276], [3.53, 7.69, 23.055], [1.964, 9.273, 18.051], [0.029, 7.693, 23.062], [8.779, 5.029, 21.958], [1.627, 0.058, 19.664], [5.28, 1.145, 23.414], [7.029, 7.689, 23.058], [3.528, 1.184, 21.462], [8.781, 0.059, 19.655], [7.031, 9.157, 21.664], [5.281, 6.395, 23.428], [-0.187, 6.454, 16.061], [0.028, 2.441, 23.052], [6.813, 0.167, 17.618], [5.28, 10.273, 21.945], [0.031, 6.44, 21.476], [8.777, 8.84, 23.486], [1.778, 10.276, 21.951], [5.277, 3.587, 23.475], [7.042, 6.767, 19.417], [0.88, 5.258, 14.876], [3.434, 4.662, 14.34], [0.312, 5.52, 17.816], [1.777, 1.149, 23.419], [8.778, 10.277, 21.952], [7.041, 1.424, 19.316], [1.782, 5.03, 21.952], [3.636, 8.085, 17.858], [8.775, 1.146, 23.425], [3.681, 0.098, 17.982], [5.227, 5.299, 19.8], [3.251, 9.032, 10.851], [3.468, 2.886, 17.774], [6.041, 4.287, 13.392], [7.009, 6.485, 15.976], [9.691, 8.716, 13.113], [-0.127, 0.346, 17.429], [1.179, 8.118, 14.248], [6.996, 3.673, 11.607], [6.712, 1.507, 15.883], [8.816, 5.146, 16.238], [4.365, 0.934, 13.25], [8.766, 9.174, 17.697], [-0.016, 3.03, 17.938], [6.828, 8.0, 17.64], [1.725, 3.35, 14.214], [7.648, 8.991, 13.108], [0.033, 10.273, 14.784], [1.979, 6.358, 13.343], [0.238, 8.052, 17.592], [8.763, 1.484, 15.64]]}, "notes_on_the_results": {"known_limit": "Where our DFT code holds a lanthanide's 4f shell in the core, it uses pslibrary's PAW files with an added f projector. That projector was set by agreement with VASP, so a repeat in VASP isn't wholly independent. "}, "run_times": ["melt and quench of 2 cells with the learned potential PET-MAD, 64 runs (164 atoms): 3,390 to 8,119 s each on 4 vCPUs (AMD EPYC).", "r²SCAN relaxation in our DFT code, 128 runs (164 atoms): 139 to 1,400 s each on 16 vCPUs (AMD EPYC, Intel Xeon).", "HSE06 single point in our DFT code, 4 runs (164 atoms): 642 to 1,086 s each on 16 vCPUs (AMD EPYC, Intel Xeon)."]}